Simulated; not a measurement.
{"formula": "Ba2Br3Cl", "space_group": "Pn-3m", "property": "refractive index and optical absorption", "method": {"name": "r²SCAN+rVV10 by independent particles, moved to HSE06's gap, without excitons, local fields, phonons or spin–orbit coupling", "program": "dft", "known_error": "In our tests on 54 crystals with direct gaps over 1.2 eV, it missed the refractive index measured below the gap by 3% on average, while Abbe numbers were about a quarter too high, and absorption near the edge was often only half the measured."}, "notes": ["The onsets rest on HSE06's gap, which is too narrow in such halides, and leave out excitons, which lower a real edge and so take back part of that error. In our tests on five, that gap lay from 1.5 eV under the measured edge of absorption to 0.3 above it.", "The remaining notes are on the crystal's structure and ground state.", "The gap of a halide in r²SCAN+rVV10 is typically 25 to 35% too narrow, by our tests."], "caution": "Some of these results are doubtful; see the notes after them.", "values": {"refractive_index_at_long_wavelengths": 1.77, "electronic_permittivity": 3.13, "refractive_index_at_589_nm": 1.8, "abbe_number": 37, "onset_of_direct_absorption_at_1_per_μm_eV": 6.23, "onset_above_band_gap_eV": 0.25, "onset_of_direct_absorption_at_10_per_μm_eV": 6.48, "direct_absorption_at_589_nm_per_μm": 0, "efficiency_of_an_ideal_solar_cell_0.5_μm_thick_by_direct_absorption_percent": 0.0}, "structure": {"origin_choice": 2, "cell": {"a": 7.579}, "sites": [["Ba", "4b", 0, 0, 0], ["Br", "6d", 0.25, 0.75, 0.75], ["Cl", "2a", 0.25, 0.25, 0.25]], "relaxed_in": "r²SCAN+rVV10", "starting_structure": "a calculated one from the Alexandria database"}, "ground_state": {"method": "r²SCAN+rVV10", "program": "dft", "energy_above_hull_meV_per_atom": 52, "magnetic_order": "none"}, "notes_on_the_results": {"notes": ["Every transition is moved up by 0.70 eV, which makes the least direct gap 5.97 eV, as in HSE06. That is also its band gap.", "The transition across r²SCAN+rVV10's least direct gap, at Γ, is weak: its Kane energy 2|p|²/m is 0.47 eV, as a mean over polarisations. Several states lie at each end, and the Kane energy is summed over those at one end. The first transition at that point whose mean Kane energy is 1 eV or more lies 0.31 eV higher.", "Up to 13 eV, the mean ε₂, smoothed by 0.1 eV, has peaks of 7.3 at 8.3 eV and 4.4 at 9.8 eV.", "Spin–orbit coupling, which is left out, narrows the band gap by 0.06 eV, and may move the onsets by as much."]}, "run_times": {"this_property": ["HSE06 single point with band energies (12 atoms, 3×3×3 k-mesh, bands at 2 k-points): 21 s on 16 vCPUs (Intel Xeon).", "r²SCAN+rVV10 single point with independent-particle optics (12 atoms, 54 k-points, 142 bands, k·p interpolation between the k-points): 61 s on 4 vCPUs (Intel Xeon).", "r²SCAN+rVV10 single point with independent-particle optics (12 atoms, 54 k-points, 1 k-point for the optics, 60 empty bands): 26 s on 4 vCPUs (Intel Xeon).", "Together these used 11 vCPU-minutes."]}}